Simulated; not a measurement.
{"formula": "LiCuNp2O2Se2", "space_group": "P-4m2", "property": "magnetic ground state among collinear orders", "method": {"name": "r²SCAN", "program": "dft", "known_error": "On compounds of Ce, Yb and the actinides in our tests, it told rightly whether a magnet has a net moment or is an antiferromagnet in 29 of 41, and gave moments to 30 of 43 that have no magnetic order."}, "notes": ["The moments are spins alone, and a site's is that within a sphere whose radius is about 0.4 of its atom's shortest bond.", "The values with spin–orbit coupling rest on a further run, with no atom moved and the spins started along c. All the others leave it out. A small change in an actinide's spin doesn't show that the coupling matters little.", "A partly filled 5f shell has several states in r²SCAN, and a calculation can end in one that is up to 0.1 eV per atom above the lowest, with another gap and another ranking of the magnetic orders.", "The moments on neptunium are the spins alone, without the orbital moment, which opposes the spin and is usually as large or larger. The real moments on neptunium, and their order, may be quite different, or they may vanish.", "r²SCAN puts the filled 5f levels of neptunium too high and the empty ones too low, so the real gap may be much wider than r²SCAN's."], "caution": "Some of these results are doubtful; see the notes after them.", "structure": {"cell": {"a": 3.973, "c": 8.763}, "sites": [["Li", "1a", 0, 0, 0], ["Cu", "1b", 0.5, 0.5, 0], ["Np", "2g", 0, 0.5, 0.3574], ["O", "1c", 0.5, 0.5, 0.5], ["O", "1d", 0, 0, 0.5], ["Se", "2g", 0, 0.5, 0.8275]], "relaxed_in": "r²SCAN", "starting_structure": "a calculated one from the Open Quantum Materials Database"}, "values": {"magnetic_order": "antiferromagnetic", "kind_of_order_is_decided_in_this_method": true, "net_moment_μB_per_formula_unit": 0.0, "site_moments_μB": {"Np": [3.31, -3.31]}, "with_spin_orbit": {"sizes_of_spin_moments_μB": {"Np": 3.17}}, "without_it_on_the_same_k_points": {"sizes_of_spin_moments_μB": {"Np": 3.31}}, "list_of_orders": [{"order": "the ground state's order (spins opposed in half of the Np–Np pairs at 3.76 Å, all at 3.98 Å and half at 6.87 Å)", "energy_meV_per_magnetic_atom": -12.9}, {"order": "spins opposed in all of the Np–Np pairs at 3.76 Å, none at 3.98 Å and none at 6.87 Å", "energy_meV_per_magnetic_atom": -10.4}, {"order": "spins opposed in half of the Np–Np pairs at 3.76 Å, half at 3.98 Å and half at 6.87 Å", "energy_meV_per_magnetic_atom": -9.8}, {"order": "spins opposed in all of the Np–Np pairs at 3.76 Å, none at 3.98 Å and all at 6.87 Å", "energy_meV_per_magnetic_atom": -9.1}, {"order": "parallel spins", "energy_meV_per_magnetic_atom": 0}]}, "ground_state": {"method": "r²SCAN", "program": "dft", "energy_above_hull_meV_per_atom": 70}, "notes_on_the_results": {"notes": ["By their coarse meshes of k-points, the list's energies can be several meV off.", "Spins are opposed in half of the Np–Np pairs at 3.76 Å and in all at 3.97 Å. The spins form alternating (110) layers, 2.8 Å apart.", "This is the lowest state found from seven collinear starts. The list's distances and energies, per Np, are from rougher runs with fewer k-points, on the structure relaxed from parallel spins. With the two compared states relaxed and with the full k-points, this state lies 13.1 meV per Np below parallel spins. The list leaves out further states, from +1.8 up."]}}